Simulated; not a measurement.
{"formula": "Ni5ZnAl4", "space_group": "P4/mmm", "property": "plasma frequency and Fermi velocity", "method": {"name": "r²SCAN", "program": "The DFT code and BoltzTraP2 26.3.1", "known_error": "In our tests on 28 metals, its plasma frequencies missed the measured ones by 13% in the median and were mostly too high, most of all in the magnets Fe and FeSn, at 1.7 and 2.6 times the measured."}, "notes": ["BoltzTraP2 interpolated the bands from 1143 irreducible k-points. The sums over the Fermi surface are at 300 K, without spin–orbit coupling. The plasma frequency is Drude's, unscreened. All electrons are taken to have one mean free path λ, which isn't calculated. Correlations that make electrons heavier are left out."], "structure": {"cell": {"a": 2.859, "c": 14.312}, "sites": [["Ni", "1a", 0, 0, 0], ["Ni", "2g", 0, 0, 0.2005], ["Ni", "2g", 0, 0, 0.3981], ["Zn", "1d", 0.5, 0.5, 0.5], ["Al", "2h", 0.5, 0.5, 0.1003], ["Al", "2h", 0.5, 0.5, 0.301]], "relaxed_in": "r²SCAN", "starting_structure": "a calculated one from the Alexandria database"}, "values": {"plasma_frequency_eV": 6.23, "rms_fermi_velocity_1e5_m_per_s": 6.34, "resistivity_times_mean_free_path_1e-16_ohm_m2": 8.21, "lowest_plasma_frequency_eV": 5.94, "highest_plasma_frequency_eV": 6.37, "resistivity_times_mean_free_path_along_best_axis_1e-16_ohm_m2": 7.73, "resistivity_times_mean_free_path_along_worst_axis_1e-16_ohm_m2": 9.35}, "ground_state": {"method": "r²SCAN", "program": "dft", "energy_above_hull_meV_per_atom": 1, "magnetic_order": "none"}, "notes_on_the_results": {"notes": ["The plasma frequency is 6.37 eV in the ab plane and 5.94 along c, with a root mean square of 6.23. On their own k-mesh, these sums have 0.43 states per eV and atom at the Fermi level.", "The resistivity times λ is 7.73 × 10⁻¹⁶ Ω m² in the ab plane and 9.35 along c, with a harmonic mean of 8.21."]}, "run_times": {"this_property": ["r²SCAN single point with band energies (10 atoms, 392 k-points, bands at 84 k-points): 14 s on 4 vCPUs (AMD EPYC).", "r²SCAN single point with band energies, 6 runs (10 atoms, 392 k-points): from 7 s (bands at 180 k-points) to 18 s (bands at 1,143 k-points) on 16 vCPUs (AMD EPYC), summing to 73 s.", "BoltzTraP2, band interpolation and Boltzmann transport, 4 runs (10 atoms, 6 bands): from 9 s (180 irreducible k-points) to 23 s (1,143 irreducible k-points) on 4 vCPUs (AMD EPYC), summing to 55 s.", "Together these used 24 vCPU-minutes."]}}